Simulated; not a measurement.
{"formula": "ZnIn2Te3Se", "space_group": "P1", "property": "point defect", "of": {"defect": "Li on Zn's site"}, "method": {"name": "DD-RSH-CAM supercell at one k-point, with the atoms held where r²SCAN+rVV10 left them after a search in PBEsol, and corrected for its size", "program": "VASP 6.6.1, with our DFT code for the band gap and the permittivities, and pydefect 0.10.1 for the correction", "known_error": "Four deep acceptors' levels were 0.4 to 1.2 eV deeper than measured."}, "notes": ["Charges from +1 to −1 were calculated, in a supercell of 49 atoms whose images lie 11.3 Å apart. There, at one mean-value k-point, away from Γ, VASP relaxed eight defect structures with PBEsol, and then, with r²SCAN+rVV10, the best at each charge that the defect held. A relaxation stops, often at its first step in the second functional, once it is predicted to gain under 4 meV more in the first or 8 meV in the second, and that gain is counted. One that runs out of steps may have up to 50 meV left. The size correction (after Kumagai and Oba) uses a static permittivity of 11.1 to 11.8 by axis.", "Only the nearest neighbours are listed, so longer bonds may be left out.", "The remaining notes are on the crystal's structure and ground state.", "The gap in r²SCAN+rVV10 is typically 20 to 30% too narrow, by our tests.", "With spin–orbit coupling a gap in r²SCAN+rVV10 is usually too narrow, so it needn't be nearer the real one than the gap without."], "caution": "Some of these results are doubtful; see the notes after them.", "values": {"host_band_gap_eV": 1.89, "stable_charges": [0, -1], "transition_levels": [{"charges": "0/-1", "above_valence_band_eV": null, "below_conduction_band_eV": null}]}, "structure": {"cell": {"a": 6.047, "b": 6.06, "c": 7.409, "alpha": 65.96, "beta": 65.98, "gamma": 89.43}, "sites": [["Zn", "1a", 0, 0, 0], ["In", "1a", 0.2355, 0.7572, 0.4841], ["In", "1a", 0.4818, 0.5195, 0.9975], ["Te", "1a", 0.393, 0.3567, 0.7263], ["Te", "1a", 0.6425, 0.1416, 0.2621], ["Te", "1a", 0.8585, 0.9348, 0.7283], ["Se", "1a", 0.0877, 0.6283, 0.247]], "relaxed_in": "r²SCAN+rVV10", "starting_structure": "a calculated one from the Open Quantum Materials Database"}, "ground_state": {"method": "r²SCAN+rVV10", "program": "our DFT code", "energy_above_hull_meV_per_atom": 9, "magnetic_order": "none"}, "notes_on_the_results": {"notes": ["VASP then ran DD-RSH-CAM on two of the defect's structures and on the perfect cell, with the atoms held. Those are the states that were stable in r²SCAN or might become so, and the hybrid hasn't tested any other charge. The valence-band top is the perfect cell's highest level, moved by r²SCAN's step from its k-point to the true top, and the gap of 1.9 eV is DD-RSH-CAM's by our DFT code. These values leave out spin–orbit coupling, which narrows the ground state's gap by 0.21 eV. DD-RSH-CAM's share of exact exchange falls from 100% at short range to 12% at long range, which is the inverse of the crystal's electronic permittivity, and is half way between at 0.4 Å.", "A carrier is widely spread in the hybrid. In so small a cell its exchange with itself and the size correction then make its level too deep, so that isn't settled. In our tests such acceptors came out 0.15 to 0.35 eV deeper than measured.", "As the Fermi level rises through the gap, the defect's charge goes from 0 to −1. (0/−1) isn't settled, and came out 0.23 eV above the valence-band top and 1.66 eV below the conduction-band bottom. No positive state was found to be stable in the gap.", "Counting from the valence-band top, the study from r²SCAN+rVV10's energies, in HSE06's gap of 1.6 eV, has (0/−1) shallow, about 0.044 eV from the valence-band top by a hydrogen-like model.", "At a charge of −1, it has 1 Se at 2.52 Å and 3 Te at 2.73 Å, where Zn had 1 Se at 2.47 Å and 3 Te at 2.65 Å. At a charge of 0, with one unpaired electron and 48% of the atoms' spin on seven Te, it has 1 Se at 2.52 Å and 3 Te at 2.74 Å, where Zn had 1 Se at 2.47 Å and 3 Te at 2.65 Å.", "At a charge of 0 a carrier has a wide orbital, which in so small a cell gains up to 0.19 eV too much by exchange with itself, so it may be bound that much less."]}, "run_times": {"this_property": ["Our DFT code, r²SCAN DFPT permittivity and Born charges with their ground state (7 atoms, 120 k-points, 448-point k-mesh for the density and further k-points of its own for the field's response): 2.9 min on 16 vCPUs (AMD EPYC).", "Our DFT code, RPA@r²SCAN dielectric matrix at one q-point with its ground state (7 atoms, 4 k-points, 928 empty bands, 150 eV screening cutoff): 23 s on 16 vCPUs (AMD EPYC).", "Our DFT code, DD-RSH-CAM single point (7 atoms, 100 k-points): 2.9 min on 32 vCPUs (Intel Xeon).", "Our DFT code, DD-RSH-CAM's screened stand-in single point with band energies (7 atoms, 100 k-points, bands at 3 k-points): 3.7 min on 32 vCPUs (Intel Xeon).", "Our DFT code, r²SCAN single point, 2 runs (7 atoms): 15 s (48 k-points) and 35 s (180 k-points) on 4 vCPUs (AMD EPYC).", "Our DFT code, r²SCAN single point with band energies (7 atoms, 48 k-points, bands at 196 k-points): 14 s on 16 vCPUs (AMD EPYC).", "Our DFT code, r²SCAN single point with band energies (7 atoms, 48 k-points, bands at 22 k-points): 16 s on 4 vCPUs (AMD EPYC).", "Our DFT code, HSE06 single point with band energies (7 atoms, 100 k-points, bands at 3 k-points): 2.4 min on 32 vCPUs (Intel Xeon).", "Our DFT code, r²SCAN single point with band energies (7 atoms, 100 k-points, bands at 4 k-points): 20 s on 4 vCPUs (Intel Xeon).", "Our DFT code, r²SCAN DFPT Γ-point phonons, permittivity and Born charges with their ground state (7 atoms, 120 k-points, 448-point k-mesh for the density and further k-points of its own for the field's response): 4.7 min on 16 vCPUs (Intel Xeon).", "pydefect, finite-size charge corrections, 8 runs: 2 s each on 4 vCPUs, summing to 16 s.", "Its runs, timed or not, include those on the perfect crystal, and the semilocal search for the defect's structures."]}}